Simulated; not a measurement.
{"formula": "La4MgSn12", "space_group": "Im-3m", "property": "plasma frequency and Fermi velocity", "method": {"name": "r²SCAN", "program": "The DFT code and BoltzTraP2 26.3.1", "known_error": "In our tests on 28 metals, its plasma frequencies missed the measured ones by 13% in the median and were mostly too high, most of all in the magnets Fe and FeSn, at 1.7 and 2.6 times the measured."}, "notes": ["BoltzTraP2 interpolated the bands from 897 irreducible k-points. The sums over the Fermi surface are at 300 K, without spin–orbit coupling. The plasma frequency is Drude's, unscreened. All electrons are taken to have one mean free path λ, which isn't calculated. Correlations that make electrons heavier are left out.", "The remaining notes are on the crystal's structure and ground state.", "r²SCAN puts grey tin, the reference for Sn, about 0.1 eV per atom too far below white tin, the metal (against the real difference in Mehl et al., arXiv:2010.07168). So a metal's formation energy can be about 0.1 eV too high for each Sn atom, as our fit to measured intermetallics also finds, with a wide scatter. That changes its energy above the hull only where elemental Sn is a competing phase."], "values": {"plasma_frequency_eV": 4.04, "rms_fermi_velocity_1e5_m_per_s": 6.11, "resistivity_times_mean_free_path_1e-16_ohm_m2": 19.8}, "structure": {"cell": {"a": 9.782}, "sites": [["La", "8c", 0.25, 0.25, 0.25], ["Mg", "2a", 0, 0, 0], ["Sn", "12d", 0.25, 0, 0.5], ["Sn", "12e", 0.292, 0, 0]], "relaxed_in": "r²SCAN", "starting_structure": "a calculated one from the Alexandria database"}, "ground_state": {"method": "r²SCAN", "program": "dft", "energy_above_hull_meV_per_atom": 52, "magnetic_order": "none"}, "notes_on_the_results": {"notes": ["On their own k-mesh, these sums have 0.46 states per eV and atom at the Fermi level."]}, "run_times": {"this_property": ["r²SCAN single point with band energies (17 atoms, 5×5×5 k-mesh, bands at 16 k-points): 38 s on 4 vCPUs (Intel Xeon).", "r²SCAN single point with band energies, 10 runs (17 atoms, 5×5×5 k-mesh): from 13 s (bands at 29 k-points) to 3.7 min (bands at 897 k-points) on 16 vCPUs (Intel Xeon), summing to 13 min.", "BoltzTraP2, band interpolation and Boltzmann transport, 6 runs (17 atoms, 9 bands): from 4 s (29 irreducible k-points) to 21 s (897 irreducible k-points) on 4 vCPUs (AMD EPYC), summing to 58 s.", "Together these used 3.5 vCPU-hours."]}}